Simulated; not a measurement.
{"formula": "AgCdInS3", "space_group": "Cm", "property": "refractive index and optical absorption", "method": {"name": "r²SCAN+rVV10 by independent particles, moved to HSE06's gap, without excitons, local fields, phonons or spin–orbit coupling", "program": "dft", "known_error": "In our tests on 54 crystals with direct gaps over 1.2 eV, it missed the refractive index measured below the gap by 3% on average, while Abbe numbers were about a quarter too high, and absorption near the edge was often only half the measured."}, "notes": ["The onsets share the error of HSE06's gap. In our tests on 80 compounds of Cu or Ag, HSE06 missed the measured gap by 0.35 eV on average, and was usually too narrow.", "The remaining notes are on the crystal's structure and ground state.", "r²SCAN+rVV10 puts Cu's and Ag's filled d levels too high, so such a compound's gap is typically 0.6 to 1.1 eV too narrow, and can close."], "caution": "Some of these results are doubtful; see the notes after them.", "structure": {"cell": {"a": 13.644, "b": 4.071, "c": 5.881, "beta": 115.64}, "sites": [["Ag", "2a", 0, 0, 0], ["Cd", "2a", 0.3357, 0, 0.3373], ["In", "2a", 0.6627, 0, 0.651], ["S", "2a", 0.167, 0, 0.9071], ["S", "2a", 0.5003, 0, 0.2549], ["S", "2a", 0.829, 0, 0.5848]], "relaxed_in": "r²SCAN+rVV10", "starting_structure": "a calculated one, made by putting other elements into a structure from the Materials Project or the Crystallography Open Database and relaxing it with the learned potential PET-OMat"}, "values": {"refractive_index_at_long_wavelengths": 2.44, "electronic_permittivity": 5.96, "refractive_index_at_589_nm": 2.59, "refractive_index_at_589_nm_by_polarisation": {"along b": 2.45, "at 9° from a": 2.64, "nearly perpendicular to the ab plane": 2.69}, "birefringence_at_long_wavelengths": 0.029, "birefringence_at_589_nm": 0.245, "abbe_number": null, "onset_of_direct_absorption_at_1_per_μm_eV": 1.35, "onset_above_band_gap_eV": 0.1, "onset_of_direct_absorption_at_10_per_μm_eV": 3.12, "direct_absorption_at_589_nm_per_μm": 5.4, "efficiency_of_an_ideal_solar_cell_0.5_μm_thick_by_direct_absorption_percent": 28.6}, "ground_state": {"method": "r²SCAN+rVV10", "program": "dft", "energy_above_hull_meV_per_atom": 20, "magnetic_order": "none"}, "notes_on_the_results": {"notes": ["Every transition is moved up by 0.68 eV, which makes the least direct gap 1.26 eV, as in HSE06. That is also its band gap.", "The transition across r²SCAN+rVV10's least direct gap, at Γ, is allowed: its Kane energy 2|p|²/m is 1.2 eV, as a mean over polarisations.", "Some polarisation reaches 1 per μm at 1.27 eV, and at 1.72 eV all of them do, a spread of 0.46 eV.", "Up to 8 eV, the mean ε₂, smoothed, has a peak of 3.8 at 4.1 eV.", "Light of 589 nm lies above the direct gap, so the index there is the real part of a complex one, which we haven't tested and which can change fast with the wavelength. The mean index doesn't rise from 656 nm to 486, where it is 2.63 and 2.57, so it has no Abbe number.", "Sunlight (AM1.5G) offers 37.4 mA/cm² above the band gap of 1.25 eV, of which a film 500 nm thick on a mirror, with no reflection at its front, absorbs 32.5. With only the radiative loss of a perfect absorber with that gap, a film's efficiency would be 28.6%. That is as uncertain as the absorption near the edge.", "The shift exceeds the gap that it corrects, so the strength of the absorption near the edge is uncertain."]}, "run_times": {"this_property": ["HSE06 single point with band energies (6 atoms, 135 k-points, bands at 1 k-point): 50 s on 16 vCPUs (AMD EPYC).", "r²SCAN+rVV10 single point with independent-particle optics, 2 runs (6 atoms, 243 k-points): 20 s (1 k-point for the optics, 10 empty bands) and 14 min (28 empty bands) on 4 vCPUs.", "Together these used 69 vCPU-minutes."]}}